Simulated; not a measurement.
{"property": "formation energy and charge levels of a defect in a 2D semiconductor or insulator", "host": "monolayer HfS₂ (1T)", "formula": "HfS2", "defect": "Bi on a site of Hf", "symbol": "Bi_Hf", "series": ["Atoms on a site of Hf, in monolayer HfS₂, with what is put in changing", "Monolayers with Bi on the site of a cation, with the host changing"], "method": "Plane-wave PAW DFT in our DFT code, on a free-standing monolayer that repeats only in its plane, with no symmetry and no vibrations. r²SCAN+rVV10 made 53 rough relaxations in a cell of 36 sites at one k-point, from different sites, remade bonds, random moves and net spins, and from the lowest neutral shapes among 120 relaxations in a learned potential. The search had no starts from the learned potential PET-MAD. In 3,051 other cases its starts gave a neutral form over 0.1 eV (4% of a typical gap) below the other first starts' in 1.0%, and such a form of another defect in 2.4%. That test covered only neutral states. r²SCAN+rVV10 relaxed the lowest few at each charge in the main cell of 108 sites at Γ, and HSE06, which has no dispersion here, relaxed the lowest few of those, and each charge's shape at the next. r²SCAN+rVV10 also tried HSE06's lowest. rev-vdW-DF2 relaxed only r²SCAN+rVV10's lowest, or failing that HSE06's. Each of these three functionals has its own lattice, which is held. Forces were brought under 0.025 eV/Å. The charges from −2 to +2 were tried. The screened hybrid is a single point on HSE06's structure. It is r²SCAN with a share of exact exchange that follows the sheet's calculated screening, from 10% at short range to 100% at long range. Spin–orbit coupling is only in the values that name it, which are single points with any moment along the normal. Each listed charge's lowest state in the main cell was tested by our DFT code's search for lower electronic states. A charged cell is corrected to a lone defect by our own form of the dielectric-slab correction (after Komsa and others, Phys. Rev. X 4, 031044), with r²SCAN+rVV10's static polarisabilities and the far atoms' potentials.", "lab_check_and_known_error": "This kind missed its lab check for levels, sites and ionisation energies, and passed it for the type of doping. The levels were measured by tunnelling in Mo and W dichalcogenides on substrates, while these sheets are free, and are themselves uncertain by 0.1 to 0.35 eV. With spin–orbit shifts added, HSE06's one-electron levels missed 21 measured depths by 0.30 eV on average (14% of the gap, against a mark of 10%), mostly by being shallower, and ordered 87% of clearly different pairs rightly. Its charge transition levels missed 12 by 0.29 eV (15%), the screened hybrid's by 0.27 (14%), and both ordered only 55% rightly. HSE06 had the measured type of doping in 24 of 26 cases, and the site, shape or spin in 10 of 14, some of them measured on thicker crystals, and two hosts' ionisation energies missed by 3% on average. Before doubtful measurements were set aside those were 25 of 29, 10 of 15 and, for three hosts, 6%. No formation energy was checked against a measurement. In r²SCAN+rVV10, and mostly in Mo and W dichalcogenides, a cell about twice as large moved formation energies and levels by 0.02 eV on average (under 1% of the mean energy or gap), though a shallow carrier's can move by 0.2. In that functional VASP repeated 49 formation energies to 0.02 eV on average (0.7% of their mean size), and 99 levels to under 0.01 eV (0.3% of the gap). In 59 cases from across this kind, a search with three times the starts found an HSE06 state that was over 0.1 eV lower (4% of a typical gap) at 10 of 195 charges, by up to 0.85 eV, though at none in a Mo or W dichalcogenide.", "definitions": "A defect counts as named while its guests stay near their sites and no other atom leaves its own by most of a bond. Other defects of the same atoms, such as swaps, weren't searched in full. Charge transition levels are thermodynamic, between the lowest shapes and spins found at each charge, and include the weakly screened energy of charging a sheet in vacuum. Of the band gaps, only the screened hybrid's and G₀W₀'s have that energy too, so a level just beyond another method's edge (a negative depth) can be inside a free sheet's gap. The screened hybrid's depths can be a few tenths of an eV too large, as its gap is mostly wider than G₀W₀'s and lacks spin–orbit coupling. A substrate or a dielectric would narrow the gap, and make donors and acceptors shallower. A carrier spreads over the cell if its mean weight on the outer half of the atoms is over 60% of that on all. A charge that is only such a carrier isn't counted, and a method that doesn't hold a charge has no value for its levels. A defect that is positive at mid-gap acts as a donor, and one that is negative as an acceptor, while a neutral one may still be a deep trap. There two charges are given where a level lies within 0.1 eV, and a neutral defect's spread carrier counts as given up. The screening length is 2π times the in-plane polarisability. One-electron levels are Kohn–Sham eigenvalues above that method's valence band, aligned by the far atoms with no charge correction. They're among the ten bands on either side of the last filled one, less those that spread over the cell. Without spin or spin–orbit coupling each holds two electrons. HSE06's solid reservoirs have r²SCAN+rVV10's cells, which are scaled to its own minimum unless they hold layers, chains or molecules. In a limit that is rich in one of the host's elements, the monolayer sets the other's, and no further compound is considered. A method in which the monolayer is unstable against its elements has no such limits. Heights count from the bent sheet, and nearest atoms are in Å from the defect's middle, with z along the normal. Moments are Hirshfeld's. A small v is a vacancy.", "notes": ["At the charge +2, r²SCAN+rVV10 didn't hold a further hole at the defect.", "At the charge -2, r²SCAN+rVV10 didn't hold a further electron at the defect.", "In HSE06 the charge +1 is stable over less than 0.15 eV, which is within the method's error."], "host_values": {"lattice_constants_Å": {"HSE06": [3.649], "r²SCAN+rVV10": [3.633], "rev-vdW-DF2": [3.629]}, "bonds_in_HSE06_Å": {"Hf–S": [2.55]}, "band_gap_eV": {"HSE06": 2.18, "screened hybrid": 3.05, "r²SCAN+rVV10": 1.63, "rev-vdW-DF2": 1.22, "r²SCAN+rVV10 with spin–orbit coupling": 1.56, "G₀W₀ from r²SCAN, on HSE06's structure": 3.04}, "valence_band_from_the_vacuum_eV": {"HSE06": -7.06, "screened hybrid": -7.5, "r²SCAN+rVV10": -6.71, "rev-vdW-DF2": -6.52, "r²SCAN+rVV10 with spin–orbit coupling": -6.64}, "static_screening_length_in_r²SCAN+rVV10_Å": 101.8, "carriers_trapped_by_the_perfect_sheet": {"about": "In the same cells and methods, the sheet with no defect was searched for a pair of holes or of electrons that traps itself, from joined atoms and broken bonds, and in HSE06 for a single carrier, from a few distortions. A positive depth means that they are lower trapped than in the band, and a negative one that the state is metastable. No barrier to trapping was calculated, and none of this was checked against a measurement.", "states": [{"carriers": "two holes", "structure_in_HSE06": "Of the host's atoms, these have drawn together: S–S from 3.65 to 2.09 Å. Of the host's atoms, these have drawn apart: Hf–S from 2.55 to 3.66 Å (×2). The sheet bends by 0.2 Å across the cell.", "transition": "(+2/0)", "above_the_valence_band_eV": {"HSE06": -0.27, "screened hybrid": 0.06, "r²SCAN+rVV10": -0.7}}]}, "formation_energy_eV_per_formula_unit": {"HSE06": -5.32, "r²SCAN+rVV10": -5.21, "rev-vdW-DF2": -4.72}}, "formation_energy_when_neutral_eV": {"caution": "Some of these results are doubtful; see the notes after them.", "from solid Bi (R-3m) and hcp Hf": {"HSE06": 5.77, "r²SCAN+rVV10": 5.64, "rev-vdW-DF2": 4.88}, "on the two limits": "They are lower bounds, since a guest's own compounds with the host's elements may form first, which can raise them by several eV.", "Hf-rich, with Bi from solid Bi (R-3m)": {"HSE06": 5.77, "r²SCAN+rVV10": 5.64, "rev-vdW-DF2": 4.88}, "S-rich, with Bi from solid Bi (R-3m)": {"HSE06": 0.45, "r²SCAN+rVV10": 0.43, "rev-vdW-DF2": 0.17}, "notes_on_the_results": {"caution": ["In rev-vdW-DF2 a carrier spreads over the cell, unlike in HSE06."]}}, "charge_with_the_Fermi_level_at_mid_gap": {"HSE06": "-1", "screened hybrid": "-1", "r²SCAN+rVV10": "-1", "rev-vdW-DF2": "-1"}, "charges_stable_within_the_gap": {"HSE06": [1, 0, -1], "screened hybrid": [1, 0, -1]}, "charge_transition_levels": [{"transition": "(+1/0)", "from_the_vacuum_eV": {"HSE06": -6.97, "screened hybrid": -7.02, "r²SCAN+rVV10": -6.93, "r²SCAN+rVV10 with spin–orbit coupling": -6.91}, "above_the_valence_band_eV": {"HSE06": 0.09, "screened hybrid": 0.48, "r²SCAN+rVV10": -0.22, "r²SCAN+rVV10 with spin–orbit coupling": -0.27}, "below_the_conduction_band_eV": {"HSE06": 2.09, "screened hybrid": 2.58, "r²SCAN+rVV10": 1.85, "r²SCAN+rVV10 with spin–orbit coupling": 1.83}}, {"transition": "(0/-1)", "caution": "Some of these results are doubtful; see the notes after them.", "from_the_vacuum_eV": {"HSE06": -6.66, "screened hybrid": -6.68, "r²SCAN+rVV10": -6.56, "rev-vdW-DF2": -6.32, "r²SCAN+rVV10 with spin–orbit coupling": -6.54}, "above_the_valence_band_eV": {"HSE06": 0.39, "screened hybrid": 0.81, "r²SCAN+rVV10": 0.15, "rev-vdW-DF2": 0.2, "r²SCAN+rVV10 with spin–orbit coupling": 0.1}, "below_the_conduction_band_eV": {"HSE06": 1.79, "screened hybrid": 2.24, "r²SCAN+rVV10": 1.48, "rev-vdW-DF2": 1.02, "r²SCAN+rVV10 with spin–orbit coupling": 1.46}, "notes_on_the_results": {"caution": ["In rev-vdW-DF2 a carrier spreads over the cell, unlike in HSE06."]}}], "agreement_of_the_methods": "HSE06, r²SCAN+rVV10 and rev-vdW-DF2 agree on the sign of the formation energy from the elements, and span 0.89 eV, or 15% of the largest. HSE06, screened hybrid, r²SCAN+rVV10 and rev-vdW-DF2 agree on its charge at mid-gap. From the vacuum, the 3 functionals' (+1/0) levels span 0.09 eV, or 4% of HSE06's gap. From the vacuum, the 4 functionals' (0/-1) levels span 0.36 eV, or 16% of HSE06's gap.", "states": [{"charge": 1, "method": "HSE06", "net_spin_μB": 0, "structure": "One Bi lies on a site of Hf, with 6 S at 2.60 Å and 6 Hf at 3.72 Å.", "Bader_charges_e": ["Bi +1.57"], "one_electron_levels_in_the_gap_eV": {"HSE06": ["0.62: empty, 67% on S, 19% on Hf, 13% on Bi"], "r²SCAN+rVV10 with spin–orbit coupling": ["0.07 (×2): empty"]}, "charge_correction_eV": 0.46, "nearest_atoms": ["Bi 0.00 0.00 0.00", "S 0.00 -2.15 -1.46", "S 1.87 1.08 -1.46", "S 1.87 -1.08 1.46", "S 0.00 2.16 1.46", "S -1.87 1.08 -1.46", "S -1.87 -1.08 1.46", "Hf -1.86 3.23 0.00", "Hf 1.86 -3.22 0.00", "Hf 3.72 0.00 0.00", "Hf 1.86 3.23 0.00", "Hf -1.87 -3.22 0.00", "Hf -3.72 0.00 0.00"]}, {"charge": 0, "method": "HSE06", "net_spin_μB": 1, "structure": "One Bi lies on a site of Hf, with 6 S at 2.68 Å and 6 Hf at 3.69 Å.", "largest_moments_μB": ["Bi 0.11", "S 0.10", "S 0.09", "S 0.09", "S 0.09", "S 0.09", "S 0.09"], "Bader_charges_e": ["Bi +1.47"], "one_electron_levels_in_the_gap_eV": {"HSE06": ["0.49: down, empty, 68% on S, 20% on Hf, 13% on Bi"], "r²SCAN+rVV10 with spin–orbit coupling": ["0.03: empty"]}, "nearest_atoms": ["Bi 0.00 0.00 0.00", "S 0.00 -2.24 -1.47", "S 1.94 1.12 -1.47", "S -1.94 1.12 -1.47", "S 1.94 -1.12 1.48", "S 0.00 2.24 1.48", "S -1.94 -1.12 1.48", "Hf -1.85 3.20 0.00", "Hf 1.85 -3.20 0.01", "Hf 3.69 0.00 0.00", "Hf -1.85 -3.19 0.01", "Hf 1.84 3.20 0.00", "Hf -3.69 0.00 0.00"]}, {"charge": -1, "method": "HSE06", "net_spin_μB": 0, "structure": "One Bi lies on a site of Hf, with 6 S at 2.75 Å and 6 Hf at 3.67 Å.", "Bader_charges_e": ["Bi +1.41"], "one_electron_levels_in_the_gap_eV": {"HSE06": [], "r²SCAN+rVV10 with spin–orbit coupling": []}, "charge_correction_eV": 0.46, "nearest_atoms": ["Bi 0.00 0.00 0.01", "S -2.00 1.16 -1.48", "S 2.00 1.16 -1.48", "S 0.00 -2.31 -1.48", "S 2.00 -1.15 1.49", "S -2.01 -1.15 1.49", "S 0.00 2.32 1.49", "Hf 1.83 -3.17 0.00", "Hf -1.84 3.18 0.01", "Hf 1.83 3.18 0.00", "Hf -1.84 -3.17 0.01", "Hf 3.67 0.00 0.00", "Hf -3.67 0.00 0.00"]}], "run_times": ["r²SCAN+rVV10 single point in our DFT code (36 atoms): 14 s on 4 vCPUs (AMD EPYC).", "r²SCAN+rVV10 rough relaxations of the search, up to eight in turn, in our DFT code, 13 runs (36 atoms): 25 to 1,592 s each on 4 vCPUs (AMD EPYC 9755).", "relaxations with a learned potential, and not DFT (36 atoms): 6 s on one shared H100.", "r²SCAN+rVV10 single point in our DFT code, 5 runs (108 atoms): 43 to 180 s each on 16 vCPUs (AMD EPYC, AMD EPYC 9755).", "r²SCAN+rVV10 relaxation in our DFT code, 6 runs (108 atoms): 163 to 729 s each on 16 vCPUs (AMD EPYC 9755, Intel Xeon 6975P-C).", "HSE06 single point in our DFT code (108 atoms): 17 s on one H200.", "HSE06 relaxation in our DFT code, 5 runs (108 atoms): 14 to 25 s each on one H100.", "HSE06 search for a lower electronic state in our DFT code, 3 runs (108 atoms): 36 to 52 s each on one H100.", "r²SCAN+rVV10 search for a lower electronic state in our DFT code, 3 runs (108 atoms): 399 to 796 s each on 16 vCPUs (AMD EPYC 9755).", "screened hybrid single point in our DFT code (108 atoms): 38 s on one H200.", "screened hybrid single point with a search for a lower electronic state in our DFT code, 3 runs (108 atoms): 44 to 95 s each on one H100.", "rev-vdW-DF2 single point in our DFT code (108 atoms): 30 s on 16 vCPUs (AMD EPYC).", "rev-vdW-DF2 relaxation with a search for a lower electronic state in our DFT code, 3 runs (108 atoms): 100 to 557 s each on 16 vCPUs (AMD EPYC 9755, Intel Xeon 6975P-C).", "r²SCAN+rVV10 spin–orbit single point in our DFT code (108 atoms): 22 s on one H100.", "r²SCAN+rVV10 spin–orbit single point with a search for a lower electronic state in our DFT code, 3 runs (108 atoms): 21 to 32 s each on one H100."]}